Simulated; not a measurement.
{"formula": "Cr8P5", "space_group": "Amm2", "property": "surface energy and work function", "of": {"face": "(0 1 1)", "terminations": ["CrP, with P at 1.14 Å beneath it as cut", "P, with Cr at 0.70 Å beneath it as cut"]}, "method": {"name": "r²SCAN on a slab", "program": "dft", "known_error": "In our r²SCAN tests on four faces of Fe and Ni, work functions were 0.25 to 1.0 eV too low, and Fe's mean surface energy matched measurement; other magnets' are untested."}, "notes": ["The slab was started in the crystal's magnetic order, and no other was tried at the face.", "The surface stress is rough: in our test on one face of a metal, it went from 0.8 to 1.9 N/m with the mesh and the thickness.", "The moments are sizes, for each element's outermost atoms, however deep those lie. Each is within a sphere whose radius is about 0.4 of its atom's shortest bond, so a change in that bond at the face changes the value by that alone.", "The cut breaks 23.1 Cr–P (2.35 to 2.66 Å) and 16.5 Cr–Cr (2.79 to 3.02 Å) bonds per nm², for the two new faces together.", "The slab's two sides differ, so its energy and stress are their means, and any pair of numbers is in the order of the terminations.", "The slab is bare and stoichiometric. A learned potential (PET-OMat) chose its cut and starting positions, from which r²SCAN relaxed it, with its middle held. A reconstruction may have been missed, and no other thickness was tried.", "The remaining notes are on the crystal's structure and ground state.", "r²SCAN puts the magnetic metals Cr, Fe and Co too low in energy beside many of their compounds, so one that has been made can seem unstable, most of all where that element is among its competing phases.", "r²SCAN can give a metal moments that are too large, or that the real one lacks, and can choose the wrong order.", "r²SCAN's large moments on Cr made several metals' volumes over 5% too large in our tests."], "structure": {"cell": {"a": 3.422, "b": 16.615, "c": 6.235}, "sites": [["Cr", "2a", 0, 0, 0], ["Cr", "2b", 0.5, 0, 0.3718], ["Cr", "4d", 0, 0.1071, 0.6518], ["Cr", "4d", 0, 0.2343, 0.3594], ["Cr", "4e", 0.5, 0.1365, 1.0043], ["P", "2b", 0.5, 0, 0.7487], ["P", "4d", 0, 0.0963, 0.2712], ["P", "4e", 0.5, 0.2109, 0.6351]], "relaxed_in": "r²SCAN", "starting_structure": "a guess, made by putting other elements into another crystal's structure, and relaxing or resizing it with learned potentials", "slab": {"atoms": 52, "thickness_A": 11.7, "surface_cell": {"a": 3.42, "b": 17.75, "gamma": 90.0}}}, "values": {"mean_surface_energy_J_per_m2": 1.29, "work_function_eV": [4.53, 4.56], "mean_tensile_surface_stress_averaged_over_directions_N_per_m": 0.8, "outer_atoms_move_out_from_slab_middle_A": [{"P": 0.0, "Cr": -0.17}, {"P": 0.0}], "moment_within_spheres_of_topmost_atoms_μB": [{"Cr": 3.06}, {"Cr": 3.05}], "their_moment_within_spheres_in_the_crystal_μB": [{"Cr": 2.44}, {"Cr": 2.63}]}, "ground_state": {"method": "r²SCAN", "program": "dft", "energy_above_hull_meV_per_atom": 20, "magnetic_order": "antiferromagnetic"}, "run_times": {"this_property": ["The learned potential PET-OMat, first guess at the structure, which DFT may not use (26 atoms): 12 s on 4 vCPUs (AMD EPYC).", "The learned potential PET-OMat, screening and relaxations of candidate slabs, 5 runs: from 50 s (at most 96 atoms, 1 face) to 3.7 min (at most 132 atoms, 7 faces) on 16 vCPUs, summing to 10 min.", "r²SCAN relaxation in a fixed cell, 4 runs (spin-polarised, cell with vacuum): from 62 s (26 atoms, 66 k-points, 7 steps) to 15 min (78 atoms, 22 k-points, 8 steps) on 16 vCPUs, summing to 34 min.", "r²SCAN single point, 7 runs (spin-polarised): from 58 s (26 atoms, 144 k-points, cell with vacuum) to 8.8 min (78 atoms, 48 k-points, cell with vacuum) on 16 vCPUs, summing to 21 min.", "Together these used 18 vCPU-hours.", "These runs were for 4 cuts of its faces together."]}}